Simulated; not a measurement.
{"formula": "ZrOsAs", "space_group": "P-62m", "property": "Bader charges", "method": {"name": "r²SCAN, with Bader's analysis of the density", "program": "our DFT code", "known_error": "In our tests on over 100 crystals, our DFT code's and VASP's mean charges of an element differed by 0.01 e in the median, and by about 0.3 e at most, in perchlorates, where our DFT code's match a calculation with all the electrons."}, "notes": ["Sites are numbered by element in the order of the structure's list, and are given only where an element's atoms differ by 0.05 e or more.", "A Bader charge is not an oxidation state: in a salt it's usually smaller, and in an alloy it also counts how the atoms share the space.", "Our own script averages the atoms' charges, and gives any maximum of the density on a bond between two like atoms of a non-metal or metalloid to those atoms.", "Electrons between the atoms, as in an electride, count as an atom's unless the density has a maximum there.", "The values leave out spin–orbit coupling."], "values": {"mean_charges_e": {"Zr": 1.62, "Os": -0.78, "As": -0.84}, "charges_of_unlike_sites_e": {"As1": -0.42, "As2": -1.05}, "mean_basin_volumes_Å3": {"Zr": 13.3, "Os": 19.2, "As": 17.1}}, "structure": {"cell": {"a": 6.571, "c": 3.98}, "sites": [["Zr", "3f", 0.4193, 0, 0], ["Os", "3g", 0.7552, 0, 0.5], ["As", "1a", 0, 0, 0], ["As", "2d", "1/3", "2/3", 0.5]], "relaxed_in": "r²SCAN", "starting_structure": "a calculated one from the Materials Project"}, "ground_state": {"method": "r²SCAN", "program": "our DFT code", "energy_above_hull_meV_per_atom": 171, "magnetic_order": "none"}, "run_times": {"this_property": ["Our DFT code, r²SCAN single point with Bader charges (9 atoms, 832 k-points): 35 s on 4 vCPUs (AMD EPYC)."]}}